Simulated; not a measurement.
{"formula": "ZnCr2O7", "space_group": "P2_1", "property": "electric field gradients and quadrupole couplings", "method": {"name": "r²SCAN", "program": "dft", "known_error": "In our tests on 74 crystals, 83 quadrupole couplings of various elements lay typically 10% from the measured ones, and within 25% four times in five, though small ones can be far off."}, "notes": ["The gradients are for atoms at rest. Vzz is the tensor's principal value of largest size. A coupling is the size of eQVzz/h, for the isotope's tabulated quadrupole moment Q (Stone, IAEA, INDC(NDS)-0833, 2021). A site's number counts its element's sites in the structure's order.", "The remaining notes are on the crystal's structure and ground state.", "In a chromate or an alkali metal's vanadate, the gap in r²SCAN can be too wide, as four were by 15 to 23% in our tests."], "caution": "Some of these results are doubtful; see the notes after them.", "values": {"sites": {"Zn": {"Vzz_1e21_V_per_m2": -3.4, "asymmetry": 0.55, "Vzz_axis": "along a", "isotope": "67Zn", "quadrupole_coupling_size_MHz": 10.0, "highest_NQR_line_MHz": 2.85}, "Cr1": {"Vzz_1e21_V_per_m2": 2.73, "asymmetry": 0.6, "isotope": "53Cr", "quadrupole_coupling_size_MHz": 9.92, "highest_NQR_line_MHz": 5.25}, "Cr2": {"Vzz_1e21_V_per_m2": 2.52, "asymmetry": 0.11, "isotope": "53Cr", "quadrupole_coupling_size_MHz": 9.14, "highest_NQR_line_MHz": 4.58}, "O1": {"Vzz_1e21_V_per_m2": -5.39, "asymmetry": 0.69, "isotope": "17O", "quadrupole_coupling_size_MHz": 3.34, "highest_NQR_line_MHz": 0.928}, "O2": {"Vzz_1e21_V_per_m2": 4.52, "asymmetry": 0.81, "isotope": "17O", "quadrupole_coupling_size_MHz": 2.8, "highest_NQR_line_MHz": 0.763}, "O3": {"Vzz_1e21_V_per_m2": -3.91, "asymmetry": 0.76, "isotope": "17O", "quadrupole_coupling_size_MHz": 2.42, "highest_NQR_line_MHz": 0.666}, "O4": {"Vzz_1e21_V_per_m2": -5.96, "asymmetry": 0.81, "isotope": "17O", "quadrupole_coupling_size_MHz": 3.69, "highest_NQR_line_MHz": 1.01}, "O5": {"Vzz_1e21_V_per_m2": 6.3, "asymmetry": 0.51, "isotope": "17O", "quadrupole_coupling_size_MHz": 3.9, "highest_NQR_line_MHz": 1.12}, "O6": {"Vzz_1e21_V_per_m2": -2.56, "asymmetry": 0.86, "isotope": "17O", "quadrupole_coupling_size_MHz": 1.58, "highest_NQR_line_MHz": 0.428}, "O7": {"Vzz_1e21_V_per_m2": 4.38, "asymmetry": 0.66, "isotope": "17O", "quadrupole_coupling_size_MHz": 2.71, "highest_NQR_line_MHz": 0.758}}}, "structure": {"cell": {"a": 6.043, "b": 7.591, "c": 7.346, "beta": 105.21}, "sites": [["Zn", "2a", 0.0125, 0, 0.1474], ["Cr", "2a", 0.0626, 0.4413, 0.3099], ["Cr", "2a", 0.4406, 0.4923, 0.7054], ["O", "2a", 0.031, 0.5571, 0.1162], ["O", "2a", 0.2549, 0.3974, 0.8019], ["O", "2a", 0.1211, 0.9985, 0.585], ["O", "2a", 0.0354, 0.2328, 0.2599], ["O", "2a", 0.3354, 0.4805, 0.46], ["O", "2a", 0.4687, 0.6909, 0.7633], ["O", "2a", 0.3096, 0.893, 0.2301]], "relaxed_in": "r²SCAN", "starting_structure": "a calculated one from the Materials Project"}, "ground_state": {"method": "r²SCAN", "program": "dft", "energy_above_hull_meV_per_atom": 52, "magnetic_order": "none"}, "notes_on_the_results": {"notes": ["Where the asymmetry is near 1, Vzz's sign and axis say little.", "The remaining notes are on the crystal's structure and ground state.", "The crystal's relaxation moved far from the starting structure."]}, "run_times": {"this_property": ["r²SCAN single point with electric field gradients (20 atoms, 120 k-points): 19 s on 16 vCPUs (AMD EPYC)."]}}